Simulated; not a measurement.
{"formula": "LaNiO3", "space_group": "R-3c", "property": "lattice thermal conductivity", "of": {"temperature_K": 300}, "method": {"name": "the phonons' Boltzmann equation with three-phonon, four-phonon and isotope scattering but none by electrons or spins, and wave-like tunnelling between branches, on forces from r²SCAN+U", "program": "The DFT code, phono3py 4.13 and FourPhonon 1.3, with our own scripts for the force constants", "known_error": "In our test on six metals, against the lattice's part in published calculations that have the electrons' scattering, three came within 15% and three were about 2 to 4 times too high, and four carbides and nitrides that we checked for their high values were 4 to 9 times too high."}, "notes": ["The conductivity is a mean over directions, for the perfect lattice as it is at 0 K, whether or not that survives to this temperature.", "The force constants were fitted to the forces in 94 randomly displaced supercells, without the long-range forces of Born charges, which need a gap.", "The forces are those of its ferromagnetic order at 0 K. Heat that the spins carry is left out, and so is their scattering of phonons.", "The strongest bonds set the cubic forces' share, which says little of a loosely held atom.", "The carriers' medians are weighted by the heat that each mode carries, and that of the free path needn't be the product of the other two. These medians follow whichever modes still carry the heat, so more scattering can raise them.", "Branches are counted from the lowest at each wavevector.", "The phonons' mesh has 1,215 wavevectors, and a listed mode's share of the heat is that of all its equivalent wavevectors together. The modes nearest Γ also stand for the longer waves that the mesh misses, so their shares, and those of the lowest frequencies, depend on the mesh.", "Tunnelling between branches is in the conductivity, and is left out of the shares of the heat and of the medians. Tunnelling isn't calculated again for any figure in grains, with one isotope or without four-phonon scattering.", "The grains' walls are taken to scatter every phonon.", "The heat capacity and the diffusivity too are the vibrations' alone.", "The supercells' electrons are smeared by 0.2 eV, which weakens any anomaly that comes from the Fermi surface.", "Wavevectors q are in the reciprocal axes of the conventional cell.", "The remaining notes are on the crystal's structure and ground state.", "r²SCAN+U can choose the wrong magnetic order, or give one to a crystal that really has none."], "caution": "The crystal's structure or ground state is in some doubt; see the notes after the results.", "structure": {"cell": {"a": 5.484, "c": 13.115}, "sites": [["La", "6a", 0, 0, 0.25], ["Ni", "6b", 0, 0, 0], ["O", "18e", 0.446, 0, 0.25]], "relaxed_in": "r²SCAN+U (U = 2.4 eV on Ni)", "starting_structure": "a measured one from the Crystallography Open Database"}, "values": {"conductivity_W_per_m_K": 3.6, "conductivity_by_axis_W_per_m_K": {"a": 3.2, "b": 3.2, "c": 4.3}, "isotopically_pure_conductivity_W_per_m_K": 3.6, "conductivity_in_100_nm_grains_W_per_m_K": 3.3, "lattice_thermal_diffusivity_mm2_per_s": 1.2, "isochoric_heat_capacity_MJ_per_m3_K": 3.01, "heat_carriers": {"median_free_path_nm": 2.0, "median_speed_km_per_s": 2.9, "median_lifetime_ps": 0.98, "percent_of_heat_capacity_that_carries_half_the_heat": 10}, "frequency_below_which_heat_is_carried_cm-1": {"50%": 153, "90%": 468}, "percent_of_heat_by_frequency_cm-1": {"0 to 50": 18, "50 to 100": 24, "100 to 150": 7, "150 to 200": 7, "200 to 250": 7, "250 to 300": 7, "300 to 350": 4, "350 to 400": 3, "400 to 450": 10, "450 to 500": 8, "over 500": 5}, "percent_of_heat_by_branch": {"1": 16, "2": 17, "3": 12, "4": 2, "5": 2, "6": 1, "7 to 30": 50}, "modes_that_carry_the_most_heat": [{"branch": 1, "at": "q = (1/9, 0, 0)", "equivalent_wavevectors": 6, "frequency_cm-1": 22, "speed_km_per_s": 3.0, "lifetime_ps": 18, "percent_of_heat": 2.1}, {"branch": 3, "at": "q = (1/9, 0, 1/5)", "equivalent_wavevectors": 6, "frequency_cm-1": 58, "speed_km_per_s": 5.7, "lifetime_ps": 5.8, "percent_of_heat": 1.9}, {"branch": 1, "at": "q = (0, 1/9, 1/5)", "equivalent_wavevectors": 6, "frequency_cm-1": 30, "speed_km_per_s": 3.3, "lifetime_ps": 15, "percent_of_heat": 1.7}, {"branch": 3, "at": "q = (0, 0, 1/5)", "equivalent_wavevectors": 2, "frequency_cm-1": 33, "speed_km_per_s": 6.3, "lifetime_ps": 15, "percent_of_heat": 1.6}, {"branch": 2, "at": "q = (1/9, 0, 0)", "equivalent_wavevectors": 6, "frequency_cm-1": 28, "speed_km_per_s": 3.5, "lifetime_ps": 9.1, "percent_of_heat": 1.4}, {"branch": 2, "at": "q = (0, 1/9, 1/5)", "equivalent_wavevectors": 6, "frequency_cm-1": 31, "speed_km_per_s": 3.2, "lifetime_ps": 11, "percent_of_heat": 1.1}, {"branch": 2, "at": "q = (1/9, 0, 1/5)", "equivalent_wavevectors": 6, "frequency_cm-1": 31, "speed_km_per_s": 3.2, "lifetime_ps": 10, "percent_of_heat": 1.1}, {"branch": 3, "at": "q = (1/9, 0, 0)", "equivalent_wavevectors": 6, "frequency_cm-1": 45, "speed_km_per_s": 5.2, "lifetime_ps": 3.1, "percent_of_heat": 1.0}], "heat_capacity_weighted_anharmonic_linewidth_percent_of_frequency": 3.7, "cubic_forces_at_classical_thermal_displacements_percent_of_harmonic": 19, "four_phonon_percent_of_heat_carrying_phonons_scattering": 12, "tunnelling_percent_of_conductivity": 16}, "ground_state": {"method": "r²SCAN+U", "program": "dft", "energy_above_hull_meV_per_atom": 0, "magnetic_order": "ferromagnetic"}, "notes_on_the_results": {"notes": ["In r²SCAN+U the crystal has no gap, or one of under 0.1 eV. Heat that electrons carry, which is most of a good metal's, is left out, and so is their scattering of phonons. In our test, InAs, InSb and black phosphorus, whose calculated gaps are under 0.1 eV, came within 13% of their measured conductivities. Cu, TiC and θ-TaN came within 15% of the lattice's part in published calculations that have that scattering, but W was 4 times as high. Al was about 2 to 3.5 times as high as published even without it.", "The conductivity would be 13% higher without four-phonon scattering, and 5% lower in the relaxation-time approximation.", "Our own correction for the longest sound waves, which phono3py's mesh samples poorly, gives 5% of the conductivity.", "A separate calculation of its harmonic spectrum, by frozen waves, found no imaginary mode at its own wavevectors.", "The remaining notes are on the crystal's structure and ground state.", "The Ni ions lie on a symmetry axis and, by a rough count from the net moment, may have their d level partly filled, and no run started from a Jahn–Teller distortion that alternates from ion to ion. So r²SCAN+U could have missed a gap that needs such a distortion, or an order of the orbitals or charges.", "The crystal comes out as a metal with its U, which suits insulators: a U favours moments, and an order of charges or orbitals that would open a gap can be missed."]}, "run_times": {"this_property": ["Drawing of randomly displaced supercells: 2 s on 4 vCPUs (Intel Xeon).", "r²SCAN+U single point, 100 runs (spin-polarised): from 54 s (30 atoms, 50 k-points) to 11 min (50 atoms, 98 k-points) on 16 vCPUs, summing to 4.4 h.", "phono3py and FourPhonon, phonon Boltzmann transport with three-phonon scattering and randomly sampled four-phonon processes, after a fit of force constants to given forces (10 atoms, 1,215 three-phonon q-points): 2.5 min on 16 vCPUs (AMD EPYC).", "Together these used 72 vCPU-hours."]}}